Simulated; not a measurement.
{"step": "CH3CHCH2* → CH3CHCH* + H*", "face": "Ru(10-11)", "about": "Part of a network of reactions for the thermal atomic layer deposition of Ru on itself. The slab was cut from the crystal at rev-vdW-DF2's lattice (a = 2.711, c = 4.276 Å), and is 6.5 Å thick, with its lowest 50% of atoms held. In rev-vdW-DF2 its surface energy is 10% above that of the lowest face that was tried, (0001). In rev-vdW-DF2's tests of this slab with Cl, CO and an adatom, a finer k-mesh than the energies' moved an energy of adsorption by up to 0.02 eV (1.0%), a wider cell (where the site was the same) by 0.008 eV (0.4%), and more held layers by 0.09 eV (4.8%), where the percentages are of those energies' mean size.", "method": "Plane-wave PAW DFT in our DFT code. rev-vdW-DF2 made the structures and vibrations, from starts that learned potentials proposed, and r²SCAN+rVV10, optB88-vdW and RPBE are single points on those structures. optB88-vdW is close kin to rev-vdW-DF2, so their agreement shows little, and RPBE has no dispersion, so it binds large fragments too weakly. A star marks what is adsorbed. Each fragment is alone in its cell on a clean face, where a film that grows is crowded and rough. Energies are electronic, with no zero-point energy unless they say so. The slab is Ru56, with its lowest 28 atoms held, in a cell of 0.93 nm² by 25 Å, with a dipole correction. Its k-mesh is 2×2 shifted for structures and 3×3 for energies, which are extrapolated from a Gaussian smearing of 0.2 eV. Each energy had a search for lower electronic states. rev-vdW-DF2's also tested for a magnet, and the other methods have spin only where it found one. Wavenumbers are with the slab held still, so by the reduced mass the stretch of a bond to one of its atoms is too low, by up to about half where that atom is much the lighter. Reactants and products are each at their lowest found, and apart, from runs that aren't among those timed here. Free molecules and solids were relaxed in rev-vdW-DF2 too, in cells and meshes of their own, and each method has one cutoff for them and the slab. Atoms count as bonded within 1.22 times the sum of their covalent radii plus 0.1 Å, and hollows of different stacking aren't told apart.", "search": "The learned potential PET-MAD began 18 scans and 40 guesses with the bonds half made, and refined the lowest, which it also tried at 24 other places. Another learned potential climbed from 32 copies of the lowest tops. DFT tried 4 of the lowest paths, and a lower one may exist. Moves between sites and conformers are taken to be faster than the step. One calculator jumped between all these structures, which is the likely cause of any warning on its trajectory's energy.", "known_errors": ["Against 15 barriers of small molecules on Ru, Rh, Ir and NiAl, derived from measurements (three are those of functionals that match molecular beams, one of them RPBE), the mean absolute error was 0.41 eV (46% of the mean size) in rev-vdW-DF2, 0.50 (55%) in r²SCAN+rVV10, 0.35 (39%) in optB88-vdW and 0.16 (18%) in RPBE. On average rev-vdW-DF2 put the 7 from the gas 0.56 eV (77%) too low, the 5 splittings on the surface 0.29 eV (31%) too low and the 3 recombinations 0.28 eV (22%) too high. In rev-vdW-DF2, 29 differences between them of over 0.2 eV (0.87 on average) were 58% off, and 86% had the right sign. So rev-vdW-DF2 missed our pass mark (0.2 eV and 25%, with differences under 50% off and 85% right in sign). RPBE met it. Trends between faces are barely tested. No measured case had a halogen, a precursor or a large ligand, or was on Mo or a silicide.", "A random 162 steps were searched again on PET-MAD alone, about three times as hard and from another seed. In rev-vdW-DF2 its top was over 0.1 eV lower (about 14% of a typical barrier) in 24, and that much higher in 11. Only 10 of the lower ones were converged saddles that lead to the products, and those were at most 0.5 eV lower.", "As a test of the program alone, VASP made r²SCAN+rVV10 single points on the same structures for 1099 steps of smaller fragments without spin. Its barriers differed from our DFT code's by a mean 0.004 eV (0.6% of their mean size), and by at most 0.03."], "outcome": "The top is a saddle that was converged on DFT's forces, with a negative curvature along its mode. DFT relaxations from its two sides gave the structures before and after it. Those could stop at 0.05 eV/Å, so either may be a shelf and no true minimum.", "top_above_the_reactants_eV": {"rev-vdW-DF2": 0.32, "r²SCAN+rVV10": 0.33, "optB88-vdW": 0.39, "RPBE": 0.37, "range": "0.07 eV, 20% of their mean size (0.07 eV without RPBE)"}, "top_above_the_free_molecule_eV": {"rev-vdW-DF2": -1.31, "r²SCAN+rVV10": -1.58, "optB88-vdW": -1.13, "RPBE": -0.2, "range": "1.38 eV, 131% of their mean size (0.45 eV without RPBE)", "signs": "agree"}, "reaction_energy_eV": {"rev-vdW-DF2": -0.36, "r²SCAN+rVV10": -0.41, "optB88-vdW": -0.29, "RPBE": -0.38, "range": "0.12 eV, 33% of their mean size (0.12 eV without RPBE)", "signs": "agree"}, "rates": {"about": "By transition-state theory, at kT/h over the highest in free energy of the top and the two sides, with no tunnelling, diffusion or count of equivalent paths. Where two fragments meet, a constant is per site, and is to be multiplied by both coverages. The adsorbate's atoms vibrate harmonically on a rigid slab, with imaginary modes and those under 50 cm⁻¹ raised to that, which understates the entropy of what is loosely bound.", "°C": [200, 300, 400], "forward": {"rev-vdW-DF2_zero_point_change_to_the_top_eV": -0.14, "rev-vdW-DF2_prefactor_over_the_top_at_300_°C_per_s": "5.9e+12", "log10_rate_constant_per_s": {"rev-vdW-DF2": [10.8, 11.2, 11.4], "r²SCAN+rVV10": [10.6, 11.1, 11.4], "optB88-vdW": [10.0, 10.6, 11.0], "RPBE": [10.2, 10.7, 11.1], "range": [0.8, 0.6, 0.4], "range_without_RPBE": [0.8, 0.6, 0.4]}}, "backward": {"rev-vdW-DF2_zero_point_change_to_the_top_eV": -0.02, "rev-vdW-DF2_prefactor_over_the_top_at_300_°C_per_s": "5.2e+12", "log10_rate_constant_per_s": {"rev-vdW-DF2": [5.7, 6.9, 7.8], "r²SCAN+rVV10": [5.0, 6.4, 7.3], "optB88-vdW": [5.7, 7.0, 7.8], "RPBE": [4.9, 6.3, 7.3], "range": [0.8, 0.7, 0.5], "range_without_RPBE": [0.7, 0.6, 0.5]}}, "from_the_gas": {"about": "Of an ideal gas that is trapped at every collision, and then either leaves or takes this step, on 15 sites a nm².", "collisions_per_site_and_s_at_10_Pa": [12000.0, 11000.0, 10000.0], "log10_chance_per_collision": {"rev-vdW-DF2": [0.0, 0.0, 0.0], "r²SCAN+rVV10": [0.0, 0.0, 0.0], "optB88-vdW": [0.0, 0.0, 0.0], "RPBE": [-1.2, -1.8, -2.1], "range": [1.2, 1.8, 2.1], "range_without_RPBE": [0.0, 0.0, 0.0]}}}, "in_rev-vdW-DF2": {"apart": {"CH3CHCH2*": "C to 2 Ru (×2); H to 1 Ru", "CH3CHCH*": "C to 3 Ru; H to 1 Ru; C to 1 Ru", "H*": "H to 3 Ru"}, "along_the_path": {"before": {"eV_against_the_top_on_the_structures_mesh": -0.3, "parting_C1–H2_Å": 1.14, "bonded": "C to 2 Ru (×2); H to 1 Ru"}, "top": {"eV_against_the_top_on_the_structures_mesh": 0.0, "parting_C1–H2_Å": 1.53, "bonded": "C to 2 Ru (×2); H to 1 Ru (×2)"}, "after": {"eV_against_the_top_on_the_structures_mesh": -0.47, "parting_C1–H2_Å": 3.07, "bonded": "C to 2 Ru (×2); H to 1 Ru (×2)"}}, "at_the_top": {"bonds_to_the_slab_Å": {"C1–Ru(s)": [2.11, 2.13], "H2–Ru(s)": [1.73], "C4–Ru(s)": [2.17, 2.38], "H5–Ru(s)": [1.9]}, "own_bonds_Å": {"C1–H3": 1.1, "C1–C4": 1.45, "C4–H5": 1.17, "C4–C6": 1.51, "C6–H7": 1.1, "C6–H8": 1.1, "C6–H9": 1.1}, "bader_charge_e": -0.43, "bader_charges_e": {"C1": -0.3, "H2": -0.06, "H3": 0.06, "C4": -0.2, "H5": -0.0, "C6": 0.03, "H7": 0.01, "H8": 0.01, "H9": 0.01}, "work_function_eV": {"clean": 5.2, "with_it": 4.6}, "d_band_centre_of_the_bonded_atoms_when_clean_eV": -1.38, "largest_move_of_a_slab_atom_Å": 0.12, "wavenumbers_cm-1": "896i 105 138 158 232 250 368 409 572 634 792 874 965 988 1027 1093 1190 1314 1349 1421 1426 1587 2179 2913 2983 2992 3012", "structure_Å": "C1 0.00 0.00 1.65; H2 0.87 -1.21 1.32; H3 -0.69 -0.14 2.50; C4 0.98 1.06 1.74; H5 2.07 0.68 1.53; C6 0.99 2.02 2.91; H7 1.46 1.55 3.79; H8 -0.04 2.31 3.18; H9 1.55 2.93 2.66; Ru(s) -0.41 1.41 0.11; Ru(s) -0.36 -1.38 0.10; Ru(s) 2.28 1.37 -0.23"}}, "notes": ["No barrier was sought between the gas and its adsorbed state."], "run_times": ["a search for a fragment's poses with the learned potential PET-MAD (65 atoms): 344 s on 16 vCPUs (AMD EPYC).", "a search for a step's saddles with the learned potential PET-MAD (65 atoms): 696 s on 16 vCPUs (Intel Xeon).", "rev-vdW-DF2 search for a saddle and its ends in our DFT code, with the learned potential PET-MAD choosing the steps, 2 runs (65 atoms): 249 to 517 s each on 16 vCPUs (AMD EPYC).", "rev-vdW-DF2 relaxation of a slab in our DFT code (56 atoms): 27 s on 16 vCPUs (AMD EPYC).", "rev-vdW-DF2 single point on a slab in our DFT code, with a search for lower electronic states, 3 runs (56 to 65 atoms): 19 to 386 s each on 16 vCPUs (AMD EPYC).", "r²SCAN+rVV10 single point on a slab in our DFT code, with a search for lower electronic states, 2 runs (56 to 65 atoms): 107 to 420 s each on 16 vCPUs (AMD EPYC, Intel Xeon).", "optB88-vdW single point on a slab in our DFT code, with a search for lower electronic states, 2 runs (56 to 65 atoms): 58 to 68 s each on 16 vCPUs (AMD EPYC, Intel Xeon).", "RPBE single point on a slab in our DFT code, with a search for lower electronic states, 2 runs (56 to 65 atoms): 29 to 32 s each on 16 vCPUs (AMD EPYC).", "searches for saddles and their ends with a learned potential, and not DFT (65 atoms): 18 s on one shared H100.", "rev-vdW-DF2 force constants of an adsorbate by finite differences in our DFT code, 2 runs (65 atoms): 368 to 370 s each on 16 vCPUs (AMD EPYC)."]}